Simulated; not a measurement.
{"formula": "Er(IO3)3·2H2O", "space_group": "P-1", "property": "electric field gradients and quadrupole couplings", "method": {"name": "r²SCAN+rVV10", "program": "our DFT code", "known_error": "In our tests on 74 crystals, 83 quadrupole couplings of various elements lay typically 10% from the measured ones, and within 25% four times in five, though small ones can be far off."}, "notes": ["The gradients are for atoms at rest. Vzz is the tensor's principal value of largest size. A coupling is the size of eQVzz/h, for the isotope's tabulated quadrupole moment Q (Stone, IAEA, INDC(NDS)-0833, 2021). A site's number counts its element's sites in the structure's order.", "Spin–orbit coupling is left out, which can move the gradients at and beside I. In our tests it moved some heavy elements' by next to nothing, and Bi's in Bi₂Se₃ by over half.", "Our tests had no ²H. Where water or a CH₃, NH₃ or NH₄ group turns, a measured coupling is an average, and can be far smaller.", "Any hyperfine field from the 4f moments of Er is left out.", "The remaining notes are on the crystal's structure and ground state.", "Er is calculated as trivalent, with its 4f electrons held in the core, so their moment and levels are left out. Its PAW file is pslibrary's, regenerated with an added f projector that was set by agreement with VASP.", "The gap in r²SCAN+rVV10 is usually too narrow, but the 4f levels that are left out, above all Pr's and Tb's, can really lie inside a wide gap, and make the real one narrower still.", "The ground state's values with spin–orbit coupling are our DFT code's without it, plus the changes that VASP finds in r²SCAN, since our DFT code can't add it with our PAW files that hold 4f electrons in the core."], "caution": "Some of these results are doubtful; see the notes after them.", "structure": {"cell": {"a": 7.245, "b": 7.402, "c": 9.255, "alpha": 79.38, "beta": 84.27, "gamma": 71.41}, "sites": [["Er", "2i", 0.227, 0.1597, 0.176], ["H", "2i", 0.0207, 0.5756, 0.1311], ["H", "2i", 0.1927, 0.5432, 0.2385], ["H", "2i", 0.3722, 0.2606, 0.4325], ["H", "2i", 0.3236, 0.0658, 0.4778], ["I", "2i", 0.1649, 0.7517, 0.4857], ["I", "2i", 0.2351, 0.9015, 0.865], ["I", "2i", 0.4012, 0.3464, 0.8045], ["O", "2i", 0.0774, 0.9756, 0.3514], ["O", "2i", 0.1122, 0.7237, 0.8589], ["O", "2i", 0.1349, 0.4807, 0.1785], ["O", "2i", 0.1908, 0.9178, 0.0605], ["O", "2i", 0.2105, 0.2812, 0.9304], ["O", "2i", 0.2572, 0.4342, 0.6447], ["O", "2i", 0.2852, 0.1916, 0.4136], ["O", "2i", 0.3199, 0.6042, 0.3559], ["O", "2i", 0.34, 0.82, 0.5719], ["O", "2i", 0.4841, 0.7407, 0.8829], ["O", "2i", 0.4942, 0.9015, 0.2293]], "relaxed_in": "r²SCAN+rVV10", "starting_structure": "a calculated one from the Materials Project"}, "values": {"sites": {"Er": {"Vzz_1e21_V_per_m2": null}, "H1": {"Vzz_1e21_V_per_m2": 3.44, "asymmetry": 0.14, "isotope": "2H", "quadrupole_coupling_size_MHz": 0.238, "highest_NQR_line_MHz": 0.186}, "H2": {"Vzz_1e21_V_per_m2": 3.35, "asymmetry": 0.14, "isotope": "2H", "quadrupole_coupling_size_MHz": 0.232, "highest_NQR_line_MHz": 0.182}, "H3": {"Vzz_1e21_V_per_m2": 3.79, "asymmetry": 0.12, "isotope": "2H", "quadrupole_coupling_size_MHz": 0.262, "highest_NQR_line_MHz": 0.204}, "H4": {"Vzz_1e21_V_per_m2": 3.44, "asymmetry": 0.14, "isotope": "2H", "quadrupole_coupling_size_MHz": 0.238, "highest_NQR_line_MHz": 0.186}, "I1": {"Vzz_1e21_V_per_m2": -57.9, "asymmetry": 0.28, "Vzz_axis": "at 53° to its shortest bond (to O)", "isotope": "127I", "quadrupole_coupling_size_MHz": 964, "highest_NQR_line_MHz": 285}, "I2": {"Vzz_1e21_V_per_m2": -53.5, "asymmetry": 0.04, "Vzz_axis": "at 58° to its shortest bond (to O)", "isotope": "127I", "quadrupole_coupling_size_MHz": 890, "highest_NQR_line_MHz": 267}, "I3": {"Vzz_1e21_V_per_m2": -54.9, "asymmetry": 0.22, "Vzz_axis": "at 52° to its shortest bond (to O)", "isotope": "127I", "quadrupole_coupling_size_MHz": 913, "highest_NQR_line_MHz": 271}, "O1": {"Vzz_1e21_V_per_m2": 12.9, "asymmetry": 0.05, "isotope": "17O", "quadrupole_coupling_size_MHz": 8.01, "highest_NQR_line_MHz": 2.4}, "O2": {"Vzz_1e21_V_per_m2": 14.1, "asymmetry": 0.28, "isotope": "17O", "quadrupole_coupling_size_MHz": 8.72, "highest_NQR_line_MHz": 2.58}, "O3": {"Vzz_1e21_V_per_m2": -13.9, "asymmetry": 0.71, "isotope": "17O", "quadrupole_coupling_size_MHz": 8.59, "highest_NQR_line_MHz": 2.38}, "O4": {"Vzz_1e21_V_per_m2": 14.4, "asymmetry": 0.1, "isotope": "17O", "quadrupole_coupling_size_MHz": 8.92, "highest_NQR_line_MHz": 2.67}, "O5": {"Vzz_1e21_V_per_m2": 13.0, "asymmetry": 0.22, "isotope": "17O", "quadrupole_coupling_size_MHz": 8.04, "highest_NQR_line_MHz": 2.39}, "O6": {"Vzz_1e21_V_per_m2": 15.3, "asymmetry": 0.21, "isotope": "17O", "quadrupole_coupling_size_MHz": 9.48, "highest_NQR_line_MHz": 2.82}, "O7": {"Vzz_1e21_V_per_m2": -13.6, "asymmetry": 0.75, "isotope": "17O", "quadrupole_coupling_size_MHz": 8.42, "highest_NQR_line_MHz": 2.32}, "O8": {"Vzz_1e21_V_per_m2": 14.8, "asymmetry": 0.28, "isotope": "17O", "quadrupole_coupling_size_MHz": 9.18, "highest_NQR_line_MHz": 2.71}, "O9": {"Vzz_1e21_V_per_m2": 15.5, "asymmetry": 0.03, "isotope": "17O", "quadrupole_coupling_size_MHz": 9.57, "highest_NQR_line_MHz": 2.87}, "O10": {"Vzz_1e21_V_per_m2": 14.8, "asymmetry": 0.07, "isotope": "17O", "quadrupole_coupling_size_MHz": 9.18, "highest_NQR_line_MHz": 2.75}, "O11": {"Vzz_1e21_V_per_m2": 14.7, "asymmetry": 0.06, "isotope": "17O", "quadrupole_coupling_size_MHz": 9.11, "highest_NQR_line_MHz": 2.73}}}, "ground_state": {"method": "r²SCAN+rVV10", "program": "our DFT code", "energy_above_hull_meV_per_atom": 0, "magnetic_order_without_4f_moments": "none"}, "notes_on_the_results": {"notes": ["In 10²¹ V/m², Vzz comes out as +12.3 (asymmetry 0.97) at Er. That isn't given as a value, since the 4f electrons are frozen as a round shell, which leaves out their own gradient.", "By Löwdin's projections, I1's p orbital along the axis of Vzz holds 1.18 electrons, and the two across it 0.83 each on average; I2's p orbital along the axis of Vzz holds 1.16 electrons, and the two across it 0.84 each on average; I3's p orbital along the axis of Vzz holds 1.15 electrons, and the two across it 0.84 each on average. These counts move charge from anions to cations, so they compare only between sites with like neighbours, and to about 0.03 electron. In our tests such counts followed large changes of a gradient, but not always those of about 10%.", "Where the asymmetry is near 1, Vzz's sign and axis say little."]}, "run_times": {"this_property": ["Our DFT code, r²SCAN+rVV10 single point with electric field gradients (38 atoms, 90 k-points): 36 s on 16 vCPUs (AMD EPYC).", "Our DFT code, r²SCAN+rVV10 single point (38 atoms, 90 k-points): 55 s on 16 vCPUs (AMD EPYC).", "Together these used 24 vCPU-minutes."]}}